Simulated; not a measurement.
{"formula": "Sc4GaSbO", "space_group": "Cmcm", "property": "orbital make-up of the electronic states", "method": {"name": "r²SCAN, with Löwdin's projections of the states", "program": "our DFT code", "known_error": "In our tests on 61 crystals, our DFT code and VASP agreed within 0.05 eV on a centre and 1 point on a share nine times in ten, but another choice of orbitals often changes a share by 10 to 60% of itself, and typically moves a centre by 0.1 eV, or by 0.3 for an early metal's d and 0.7 for a metal's p."}, "notes": ["Our DFT code projects the states on free atoms' orbitals, made orthogonal by Löwdin's method, and our own script averages over energy, so counts and shares are approximate.", "A shell's centre is the mean energy of the middle 80% of its filled states, over all its element's atoms, and its marks are the means around their 10% and 90% points. Its count includes its share of the bonds, so a formally empty shell has one too.", "What a shell has below the lowest energy that is counted, as in the 2s bands of N, O and F, is left out, so its count can be short.", "Energies are from the Fermi level, and states are counted down to −12 eV, or −17 for Ga 4s and Sb 5s. A shell may have gaps between its marks, so its centre is a mean and needn't be a level. Weight in a distant band can pull a mark far out, and the centre too.", "Densities of states are of both spins, and are converged to about 5%, except beside narrow peaks and in dips. Those at the Fermi level are averaged over about 0.1 eV, so beside a steep edge they take in its tail.", "The rest of the states lies in shells that aren't named, such as most elements' outer s, or in no orbital, as between the atoms. Most metals' empty p shells aren't projected on, so their neighbours' counts and shares take in part of that weight.", "The d shell of Sc is wide enough to take in part of the neighbours' states, so its weight in the filled states and at the Fermi level can be too high.", "These states are calculated without spin–orbit coupling, which would split Sb 5p."], "caution": "The crystal's structure or ground state is in some doubt; see the notes after the results.", "structure": {"cell": {"a": 5.971, "b": 15.127, "c": 5.979}, "sites": [["Sc", "4c", 0, 0.0741, 0.25], ["Sc", "4c", 0, 0.4133, 0.25], ["Sc", "8d", 0.25, 0.25, 0], ["Ga", "4c", 0, 0.886, 0.25], ["Sb", "4c", 0, 0.6066, 0.25], ["O", "4c", 0, 0.2533, 0.25]], "relaxed_in": "r²SCAN", "starting_structure": "a calculated one from the Alexandria database"}, "values": {"filled_shells": {"Sc 3d": {"electrons_per_atom": 1.8, "centre_eV": -2.3, "lower_mark_eV": -6.9, "upper_mark_eV": -0.3}, "Ga 4s": {"electrons_per_atom": 1.3, "centre_eV": -6.49, "lower_mark_eV": -7.3, "upper_mark_eV": -4.5}, "Ga 4p": {"electrons_per_atom": 2.9, "centre_eV": -1.77, "lower_mark_eV": -4.0, "upper_mark_eV": -0.9}, "Sb 5s": {"electrons_per_atom": 1.5, "centre_eV": -10.49, "lower_mark_eV": -10.8, "upper_mark_eV": -8.7}, "Sb 5p": {"electrons_per_atom": 4.0, "centre_eV": -3.64, "lower_mark_eV": -4.7, "upper_mark_eV": -2.4}, "O 2p": {"electrons_per_atom": 4.9, "centre_eV": -6.86, "lower_mark_eV": -7.7, "upper_mark_eV": -5.9}}, "states_at_the_fermi_level_per_eV_per_atom": 0.57, "mean_states_per_eV_per_atom_in_ranges_from_the_fermi_level": {"−1.5 to 0 eV": 0.43, "−0.3 to 0 eV": 0.43, "0 to 0.3 eV": 0.78, "0 to 1.5 eV": 0.92}, "shares_at_the_fermi_level_percent": {"Sc 3d": 84, "Ga 4p": 7, "Sb 5p": 2, "O 2p": 1, "the rest": 5}, "states_at_the_fermi_level_per_eV_per_atom_of_its_element": {"Sc 3d": 0.83, "Ga 4s": 0.008, "Ga 4p": 0.28, "Sb 5s": 0.006, "Sb 5p": 0.096, "O 2p": 0.041}}, "ground_state": {"method": "r²SCAN", "program": "our DFT code", "energy_above_hull_meV_per_atom": 81, "magnetic_order": "ferromagnetic"}, "notes_on_the_results": {"notes": ["Within 1.5 eV of the Fermi level the density of states, per eV and atom and averaged over about 0.1 eV, is highest (1.17) at the upper end of that range. Within 1.5 eV of the Fermi level it is lowest (0.20) at −0.75 eV.", "The remaining notes are on the crystal's structure and ground state.", "DFT often gives a metal weak moments that the real one lacks, so this one's may not be real."]}, "run_times": {"this_property": ["Our DFT code, r²SCAN single point with density of states (14 atoms, 294 k-points, 1,584-point k-mesh for the density of states, spin-polarised): 2.1 min on 16 vCPUs (Intel Xeon)."]}}